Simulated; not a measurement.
{"formula": "Na4Ca2SnAs4", "space_group": "Cc", "property": "electric field gradients and quadrupole couplings", "method": {"name": "r²SCAN+rVV10", "program": "dft", "known_error": "In our tests on 74 crystals, 83 quadrupole couplings of various elements lay typically 10% from the measured ones, and within 25% four times in five, though small ones can be far off."}, "notes": ["The gradients are for atoms at rest. Vzz is the tensor's principal value of largest size. A coupling is the size of eQVzz/h, for the isotope's tabulated quadrupole moment Q (Stone, IAEA, INDC(NDS)-0833, 2021). A site's number counts its element's sites in the structure's order.", "Spin–orbit coupling is left out, which can move the gradients at and beside Sn. In our tests it moved some heavy elements' by next to nothing, and Bi's in Bi₂Se₃ by over half."], "caution": "Some of these results are doubtful; see the notes after them.", "values": {"sites": {"Na1": {"Vzz_1e21_V_per_m2": -1.06, "asymmetry": 0.74, "isotope": "23Na", "quadrupole_coupling_size_MHz": 2.65, "highest_NQR_line_MHz": 1.44}, "Na2": {"Vzz_1e21_V_per_m2": -0.76, "asymmetry": 0.93, "isotope": "23Na", "quadrupole_coupling_size_MHz": 1.92, "highest_NQR_line_MHz": 1.09}, "Na3": {"Vzz_1e21_V_per_m2": -0.39, "asymmetry": 0.84, "isotope": "23Na", "quadrupole_coupling_size_MHz": 0.971, "highest_NQR_line_MHz": 0.539}, "Na4": {"Vzz_1e21_V_per_m2": 0.84, "asymmetry": 0.95, "isotope": "23Na", "quadrupole_coupling_size_MHz": 2.1, "highest_NQR_line_MHz": 1.2}, "Ca1": {"Vzz_1e21_V_per_m2": 1.16, "asymmetry": 0.8, "isotope": "43Ca", "quadrupole_coupling_size_MHz": 1.15, "highest_NQR_line_MHz": 0.229}, "Ca2": {"Vzz_1e21_V_per_m2": 1.45, "asymmetry": 0.38, "isotope": "43Ca", "quadrupole_coupling_size_MHz": 1.43, "highest_NQR_line_MHz": 0.303}, "Sn": {"Vzz_1e21_V_per_m2": -4.1, "asymmetry": 0.93}, "As1": {"Vzz_1e21_V_per_m2": 19.4, "asymmetry": 0.11, "Vzz_axis": "towards a neighbouring Sn", "isotope": "75As", "quadrupole_coupling_size_MHz": 146, "highest_NQR_line_MHz": 73.3}, "As2": {"Vzz_1e21_V_per_m2": 17.8, "asymmetry": 0.19, "Vzz_axis": "towards a neighbouring Sn", "isotope": "75As", "quadrupole_coupling_size_MHz": 134, "highest_NQR_line_MHz": 67.2}, "As3": {"Vzz_1e21_V_per_m2": 19.7, "asymmetry": 0.11, "Vzz_axis": "towards a neighbouring Sn", "isotope": "75As", "quadrupole_coupling_size_MHz": 148, "highest_NQR_line_MHz": 74.1}, "As4": {"Vzz_1e21_V_per_m2": 14.9, "asymmetry": 0.12, "Vzz_axis": "along c (towards a neighbouring Sn)", "isotope": "75As", "quadrupole_coupling_size_MHz": 112, "highest_NQR_line_MHz": 56.3}}}, "structure": {"cell": {"a": 9.566, "b": 16.593, "c": 7.23, "beta": 92.47}, "sites": [["Na", "4a", 0, 0.0738, 0], ["Na", "4a", 0.0719, 0.4227, 0.5554], ["Na", "4a", 0.0807, 0.2314, 0.6978], ["Na", "4a", 0.2911, 0.3535, 0.0254], ["Ca", "4a", 0.2808, 0.0253, 0.6995], ["Ca", "4a", 0.4959, 0.2366, 0.707], ["Sn", "4a", 0.2927, 0.1668, 0.3204], ["As", "4a", 0.0053, 0.4119, 0.961], ["As", "4a", 0.0666, 0.0907, 0.4116], ["As", "4a", 0.2809, 0.313, 0.4342], ["As", "4a", 0.2899, 0.1627, 0.9594]], "relaxed_in": "r²SCAN+rVV10", "starting_structure": "a guess, made by putting other elements into another crystal's structure, and relaxing or resizing it with learned potentials"}, "ground_state": {"method": "r²SCAN+rVV10", "program": "dft", "energy_above_hull_meV_per_atom": 0, "magnetic_order": "none"}, "notes_on_the_results": {"notes": ["By Löwdin's projections, As1's p orbital along the axis of Vzz holds 1.16 electrons, and the two across it 1.56 each on average; As2's p orbital along the axis of Vzz holds 1.19 electrons, and the two across it 1.57 each on average; As3's p orbital along the axis of Vzz holds 1.17 electrons, and the two across it 1.59 each on average. These counts move charge from anions to cations, so they compare only between sites with like neighbours, and to about 0.03 electron. In our tests such counts followed large changes of a gradient, but not always those of about 10%.", "Where the asymmetry is near 1, Vzz's sign and axis say little.", "The remaining notes are on the crystal's structure and ground state.", "At its size, the gap in r²SCAN+rVV10 is typically 20 to 40% too narrow, by our tests, and can be under half the real one."]}, "run_times": {"this_property": ["r²SCAN+rVV10 single point with electric field gradients (22 atoms, 80 k-points): 43 s on 16 vCPUs (Intel Xeon).", "r²SCAN+rVV10 single point (22 atoms, 80 k-points): 22 s on 16 vCPUs (AMD EPYC).", "Together these used 17 vCPU-minutes."]}}